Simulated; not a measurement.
{"material": "amorphous SiO₂/largely crystalline HfO₂ with an oxide layer of 75% Zr and 25% Nd", "family": "dipole layers between amorphous silica and largely crystalline hafnia", "design": {"dopant": "Zr", "codopant": "Nd", "share": 25}, "added_cations_1e14_per_cm2": {"Nd": 1.81, "Zr": 5.44}, "method": "Learned potentials made this structure. NEP89 quenched the two films, and PET-MAD relaxed them, and then, with every mass set to 25 u, melted the middle of the stack at 5000 K, held it at 3200 K for 4.5 ps, cooled it to 1400 K in 9 ps and then to 100 K, and relaxed it. r²SCAN in our DFT code at 500 eV (PAW, Γ point, dipole correction) then relaxed it for up to 12 steps, towards 0.12 eV/Å. Atoms tagged 0 stayed where the potentials put them, and those tagged 2 moved as one body. The undoped stacks' and crystalline oxides' values were calculated beforehand in our DFT code, with the same PAW files. A threshold shift is the vacuum step of a blank, which is the same stack with a layer of HfO₂, less this stack's. The learned potential is poor for open 4f shells, so it melted La in place of Nd, and only the DFT relaxation tells the two apart. There Nd is trivalent, with its 4f electrons held in the core, so their levels are left out of the gap.", "check_against_measurements": "This method missed its check: for six elements, differences between mean shifts were 0.32 V off, where 0.25 was allowed and predicting no change gives 0.44. That supports a large change's direction, and not its size. The other quantities are unchecked. No measured shift was compared for Nd. No measured shift was compared for Zr.", "limits": "There is no silicon channel, gate metal or fixed charge, and the layer was put at the interface by hand. The potentials have no explicit long-range electrostatics. PET-MAD's energies favour large dipoles more than r²SCAN's do, so it probably exaggerates differences between layers. The slab's free faces can set its gap. The melt's height is fixed by an assumed volume for each oxide, which the added thickness mostly repeats.", "note": "This is one small glass. Its step scatters from glass to glass by 0.6 to 1.2 V, depending on the layer, so only the mean of many is a prediction. A state's shares are as our DFT code divides it among the atoms, and another division would give other shares.", "caution": "Some of these results are doubtful; see the notes after them.", "zero_of_the_shifts": "The blank only adds HfO₂ to HfO₂, which should shift nothing, yet its vacuum step lies 0.26 ± 0.05 V from that of the stack with no layer, for an unknown cause. So the zero of these shifts is unsure by about that much, and those from the blank were mostly more negative than the measured ones. This layer's mean shift is negative from the blank and positive from the stack with no layer, so the calculation doesn't show which way it moves a threshold.", "threshold_shift_of_all_cells_V": {"mean": -0.208, "standard_error": 0.073, "cells": 128, "mean_from_the_stack_with_no_layer": 0.056}, "r2SCAN": {"vacuum_step_hafnia_less_silica_eV": -1.409, "slab_gap_eV": 4.043, "highest_filled_state_shares": {"Si": 0.0, "O": 0.93, "Hf": 0.04, "Zr": 0.02, "Nd": 0.0}, "lowest_empty_state_shares": {"Si": 0.03, "O": 0.33, "Hf": 0.01, "Zr": 0.63, "Nd": 0.01}, "threshold_shift_V": -0.503, "largest_force_left_eV_per_angstrom": 1.701, "dopants": {"Nd": {"effective_coordination_number": 5.56, "oxygen_bond_angstrom": 2.388, "share_of_its_oxygens_on_Si": 0.89, "share_of_its_oxygens_on_Hf": 0.11}, "Zr": {"effective_coordination_number": 5.29, "oxygen_bond_angstrom": 2.085, "share_of_its_oxygens_on_Si": 0.52, "share_of_its_oxygens_on_Hf": 0.44}}, "Si_O_Si_bridges": 37, "oxygens_on_one_Si": 22, "O_O_bonds": 0}, "structure_from_the_learned_potentials": {"cell_angstrom": [10.5, 10.5, 29.0], "elements": "Si Si O O O O Si Si O Si Si Si O O Si O O O O O Si Si Si O Si Si O O Si Si O Si O O O O O Si Si O O O O O O O O O O O Si O Si O O O Si O O O Si O O O O O O O O Si Si O O O O O O O O Hf Hf O Hf Hf O O Hf O O Hf Hf O O O Hf O O O O O O O Hf O O Hf Hf Hf Hf O O Hf Hf O O O Hf Hf O O O O O O Hf O O Hf Hf O O O O Hf O O Hf O O O Hf O Hf O Zr O O O O O Nd O O Zr Zr O Zr O Nd O O O O O Zr Zr O", "tags": "01010001011101111101010101100000111011110001101110110101101000011001101012222211222222211221121212121111111222211221222111212212121221111122111111111111111111111111111", "positions_angstrom": [[0.085, 1.847, 6.134], [1.032, 8.159, 9.195], [5.733, 1.923, 8.797], [1.619, 3.217, 11.44], [9.48, 2.924, 5.503], [9.494, 8.159, 6.074], [8.336, 3.964, 6.13], [1.663, 10.123, 11.584], [6.788, 7.422, 5.844], [2.882, 2.286, 11.101], [6.787, 2.355, 9.942], [6.814, 0.372, 14.883], [6.843, 3.628, 5.555], [5.122, 4.057, 12.134], [5.888, 7.583, 10.48], [0.834, 4.13, 14.55], [5.575, 8.479, 11.772], [8.243, 0.434, 14.097], [8.656, 5.58, 6.026], [0.062, 0.668, 18.266], [0.212, 9.227, 6.425], [0.029, 3.51, 11.323], [4.4, 2.756, 8.402], [2.896, 6.044, 16.322], [8.275, 7.118, 6.506], [8.726, 7.917, 9.484], [1.477, 8.915, 10.529], [4.267, 8.167, 5.063], [3.259, 9.254, 5.813], [3.869, 7.798, 8.181], [1.657, 8.867, 5.702], [5.261, 3.991, 5.816], [3.649, 3.005, 9.825], [5.309, 6.084, 10.577], [2.767, 9.635, 12.664], [4.216, 2.88, 5.191], [5.685, 0.284, 13.622], [7.38, 5.362, 13.743], [10.366, 7.337, 15.495], [2.292, 0.834, 10.676], [1.594, 2.156, 5.585], [10.28, 0.24, 5.938], [2.362, 7.375, 8.609], [4.991, 8.193, 9.287], [5.554, 6.05, 16.592], [8.092, 7.309, 8.126], [8.268, 1.78, 9.464], [0.318, 0.018, 12.366], [6.75, 3.964, 10.011], [3.715, 9.208, 7.384], [6.125, 4.863, 11.202], [8.865, 9.483, 9.758], [5.203, 6.975, 5.742], [7.068, 6.834, 14.269], [8.313, 3.641, 7.711], [7.365, 5.317, 12.136], [2.634, 1.004, 16.579], [0.012, 2.103, 7.736], [10.233, 7.234, 9.574], [4.516, 6.73, 7.182], [3.172, 1.799, 5.862], [5.078, 5.465, 5.116], [3.427, 1.845, 7.473], [10.429, 4.946, 12.09], [10.06, 3.6, 9.769], [3.462, 0.288, 5.306], [4.916, 3.97, 7.429], [7.508, 7.48, 10.486], [6.608, 1.781, 11.471], [9.313, 2.744, 8.604], [10.33, 5.127, 13.682], [0.502, 9.185, 8.044], [8.069, 0.727, 18.359], [4.251, 4.29, 22.124], [1.774, 2.534, 23.882], [4.583, 6.04, 23.936], [9.833, 2.532, 23.937], [1.774, 6.037, 23.883], [6.59, 9.559, 15.771], [2.829, 8.09, 16.039], [3.14, 9.536, 22.409], [7.023, 9.538, 23.881], [5.728, 7.786, 23.51], [0.477, 4.282, 23.512], [4.251, 0.788, 22.125], [1.723, 7.787, 21.923], [0.476, 7.783, 23.51], [3.324, 2.5, 16.502], [5.594, 2.606, 20.127], [0.479, 0.783, 23.512], [8.391, 9.535, 22.409], [8.03, 5.701, 16.609], [5.583, 9.541, 20.118], [9.503, 0.784, 22.124], [4.221, 2.573, 18.579], [6.973, 7.783, 21.923], [3.451, 10.059, 16.407], [1.774, 9.535, 23.882], [0.631, 3.747, 17.887], [7.025, 6.038, 23.883], [0.333, 2.559, 20.053], [2.858, 9.545, 20.204], [6.871, 4.25, 19.818], [3.122, 4.396, 18.314], [8.419, 4.229, 18.501], [1.475, 7.713, 19.796], [1.59, 4.282, 19.791], [3.14, 6.039, 22.409], [5.726, 0.786, 23.511], [4.582, 9.536, 23.936], [7.021, 2.535, 23.881], [4.181, 9.633, 18.647], [9.378, 9.56, 18.729], [9.834, 6.033, 23.934], [1.723, 4.286, 21.926], [2.867, 7.891, 18.151], [8.39, 2.533, 22.41], [8.391, 6.034, 22.409], [4.58, 2.539, 23.937], [8.096, 9.485, 20.295], [5.861, 3.715, 17.914], [0.32, 9.544, 20.194], [9.501, 4.282, 22.125], [8.129, 2.464, 20.251], [3.14, 2.538, 22.409], [6.973, 0.785, 21.925], [2.906, 2.535, 20.219], [5.726, 4.287, 23.512], [9.408, 2.39, 18.487], [6.971, 4.287, 21.926], [8.085, 6.121, 20.219], [1.723, 0.788, 21.924], [9.502, 7.785, 22.122], [6.678, 7.76, 19.826], [9.006, 8.039, 15.911], [2.798, 6.105, 20.261], [6.706, 0.823, 19.84], [5.366, 8.065, 18.087], [4.252, 7.788, 22.122], [9.833, 9.533, 23.936], [1.373, 0.803, 19.875], [0.339, 5.872, 19.654], [4.317, 6.146, 18.054], [5.608, 5.928, 19.633], [1.742, 4.43, 16.41], [2.683, 0.884, 18.271], [0.221, 6.044, 16.515], [7.958, 7.874, 18.238], [5.252, 0.824, 18.317], [9.644, 2.433, 12.145], [10.108, 1.784, 14.482], [0.034, 7.94, 18.328], [4.208, 7.938, 14.668], [7.214, 3.85, 16.377], [4.539, 9.183, 13.228], [6.424, 4.194, 14.408], [9.305, 6.196, 18.204], [3.756, 1.988, 12.456], [8.662, 0.226, 11.594], [6.364, 1.9, 15.288], [10.499, 6.688, 14.003], [8.845, 2.663, 16.45], [8.833, 4.684, 14.174], [1.048, 8.447, 15.48], [6.959, 7.537, 16.167], [5.539, 2.452, 13.202], [1.304, 1.07, 15.735]]}, "structure_after_r2SCAN": {"cell_angstrom": [10.5, 10.5, 29.0], "elements": "Si Si O O O O Si Si O Si Si Si O O Si O O O O O Si Si Si O Si Si O O Si Si O Si O O O O O Si Si O O O O O O O O O O O Si O Si O O O Si O O O Si O O O O O O O O Si Si O O O O O O O O Hf Hf O Hf Hf O O Hf O O Hf Hf O O O Hf O O O O O O O Hf O O Hf Hf Hf Hf O O Hf Hf O O O Hf Hf O O O O O O Hf O O Hf Hf O O O O Hf O O Hf O O O Hf O Hf O Zr O O O O O Nd O O Zr Zr O Zr O Nd O O O O O Zr Zr O", "tags": "01010001011101111101010101100000111011110001101110110101101000011001101012222211222222211221121212121111111222211221222111212212121221111122111111111111111111111111111", "positions_angstrom": [[0.085, 1.847, 6.134], [1.023, 8.134, 9.172], [5.733, 1.923, 8.797], [1.658, 3.176, 11.49], [9.48, 2.924, 5.503], [9.494, 8.159, 6.074], [8.336, 3.964, 6.13], [1.628, 10.128, 11.505], [6.788, 7.422, 5.844], [2.916, 2.251, 11.091], [6.747, 2.444, 9.96], [7.091, 0.358, 14.848], [6.843, 3.628, 5.555], [5.114, 4.073, 12.233], [5.956, 7.685, 10.519], [0.908, 3.813, 14.401], [5.869, 8.97, 11.525], [8.445, 0.32, 13.952], [8.656, 5.58, 6.026], [0.529, 0.523, 18.123], [0.212, 9.227, 6.425], [0.06, 3.448, 11.314], [4.4, 2.756, 8.402], [3.038, 5.653, 16.059], [8.275, 7.118, 6.506], [8.735, 7.849, 9.506], [1.458, 8.896, 10.499], [4.267, 8.167, 5.063], [3.259, 9.254, 5.813], [3.869, 7.798, 8.181], [1.657, 8.867, 5.702], [5.261, 3.991, 5.816], [3.662, 3.011, 9.831], [5.279, 6.283, 10.988], [2.719, 9.711, 12.605], [4.216, 2.88, 5.191], [5.816, 0.364, 13.751], [7.477, 5.367, 13.801], [10.844, 7.081, 15.498], [2.265, 0.842, 10.603], [1.594, 2.156, 5.585], [10.28, 0.24, 5.938], [2.362, 7.375, 8.609], [5.001, 8.117, 9.288], [5.248, 6.704, 16.291], [8.092, 7.309, 8.126], [8.233, 1.845, 9.496], [0.276, -0.004, 12.291], [6.6, 4.061, 10.037], [3.715, 9.208, 7.384], [6.101, 4.94, 11.323], [8.827, 9.407, 9.823], [5.203, 6.975, 5.742], [7.29, 6.865, 14.29], [8.313, 3.641, 7.711], [7.435, 5.218, 12.205], [3.097, 0.742, 16.343], [0.012, 2.103, 7.736], [10.247, 7.185, 9.546], [4.516, 6.73, 7.182], [3.172, 1.799, 5.862], [5.078, 5.465, 5.116], [3.427, 1.845, 7.473], [10.38, 4.86, 12.086], [10.104, 3.57, 9.761], [3.462, 0.288, 5.306], [4.916, 3.97, 7.429], [7.532, 7.298, 10.466], [6.627, 1.868, 11.504], [9.313, 2.744, 8.604], [10.443, 4.953, 13.686], [0.502, 9.185, 8.044], [8.519, 0.597, 18.217], [4.702, 4.169, 21.96], [2.226, 2.414, 23.718], [5.035, 5.918, 23.772], [10.285, 2.411, 23.773], [2.226, 5.916, 23.719], [6.969, 9.575, 15.801], [3.581, 7.644, 15.727], [3.592, 9.415, 22.245], [7.475, 9.417, 23.717], [6.18, 7.664, 23.347], [0.928, 4.161, 23.348], [4.702, 0.666, 21.961], [2.175, 7.666, 21.76], [0.928, 7.662, 23.347], [3.794, 2.262, 16.242], [6.038, 2.515, 19.918], [0.931, 0.662, 23.348], [8.843, 9.414, 22.245], [7.933, 5.694, 16.744], [6.007, 9.494, 20.028], [9.955, 0.663, 21.96], [4.677, 2.44, 18.36], [7.425, 7.662, 21.76], [3.917, 9.803, 16.161], [2.226, 9.414, 23.718], [1.129, 3.427, 17.769], [7.476, 5.917, 23.72], [0.766, 2.397, 19.954], [3.305, 9.434, 20.045], [7.328, 4.141, 19.604], [3.554, 4.218, 18.176], [8.886, 4.066, 18.24], [1.884, 7.572, 19.609], [1.987, 4.084, 19.614], [3.591, 5.918, 22.246], [6.178, 0.665, 23.348], [5.034, 9.415, 23.772], [7.473, 2.414, 23.717], [4.623, 9.502, 18.498], [9.829, 9.437, 18.595], [10.286, 5.912, 23.77], [2.175, 4.165, 21.762], [3.304, 7.695, 18.004], [8.842, 2.412, 22.246], [8.842, 5.913, 22.245], [5.032, 2.418, 23.773], [8.544, 9.387, 20.165], [6.263, 3.657, 17.698], [0.776, 9.399, 20.042], [9.952, 4.161, 21.961], [8.572, 2.374, 20.079], [3.592, 2.417, 22.245], [7.425, 0.664, 21.761], [3.356, 2.35, 20.029], [6.177, 4.166, 23.349], [9.878, 2.231, 18.332], [7.422, 4.166, 21.762], [8.522, 5.98, 20.024], [2.175, 0.667, 21.76], [9.953, 7.664, 21.958], [7.124, 7.695, 19.717], [9.464, 7.765, 15.941], [3.304, 5.997, 20.037], [7.14, 0.719, 19.684], [5.861, 7.948, 18.138], [4.704, 7.667, 21.959], [10.285, 9.412, 23.772], [1.855, 0.658, 19.699], [0.802, 5.71, 19.466], [4.563, 6.025, 18.138], [6.036, 5.796, 19.49], [2.053, 4.044, 16.149], [3.135, 0.689, 18.042], [0.426, 5.675, 16.436], [8.376, 7.883, 18.142], [5.705, 0.688, 18.152], [9.686, 2.358, 12.123], [10.471, 1.464, 14.271], [0.438, 7.784, 18.199], [4.394, 7.833, 13.933], [7.735, 3.679, 16.22], [4.591, 9.439, 12.952], [6.511, 4.234, 14.492], [9.629, 6.129, 18.017], [3.853, 1.888, 12.403], [8.593, 0.284, 11.541], [6.81, 1.918, 15.273], [10.852, 6.47, 13.985], [9.358, 2.46, 16.26], [8.925, 4.674, 14.306], [1.641, 8.013, 15.563], [7.245, 7.569, 16.181], [5.593, 2.501, 13.279], [1.742, 0.903, 15.533]]}, "notes_on_the_results": {"known_limit": "Where our DFT code holds a lanthanide's 4f shell in the core, it uses pslibrary's PAW files with an added f projector. That projector was set by agreement with VASP, so a repeat in VASP isn't wholly independent. "}, "run_times": ["melt and quench of 2 cells with the learned potential PET-MAD, 64 runs (167 atoms): 2,151 to 5,577 s each on 4 vCPUs (AMD EPYC, Intel Xeon).", "r²SCAN relaxation in our DFT code, 128 runs (167 atoms): 138 to 775 s each on 16 vCPUs (AMD EPYC, Intel Xeon).", "HSE06 single point in our DFT code, 4 runs (167 atoms): 468 to 963 s each on 16 vCPUs (AMD EPYC, Intel Xeon)."]}